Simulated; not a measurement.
{"material": "amorphous Al₁O₁.₀₉N₀.₂₇ on monolayer MoSe₂", "family": "amorphous insulators on monolayer channels", "design": {"channel": "MoSe2", "host": "Al", "guest": null, "share": 0.3, "nitrogen": 0.2}, "what": "one periodic stack of amorphous Al₁O₁.₀₉N₀.₂₇ and monolayer MoSe₂, with two interfaces", "formula": "Al64Mo12H8N18O73Se24", "method": "A stack is periodic, with one perfect trigonal prismatic sheet of 12 formula units between the two faces of a film of the insulator. The film was melted and quenched alone by the learned potential PET-MAD, with every mass set to 25 u, and four hydrogens on each face, which extra anions balance (two H₂O in an oxide). Restraints kept it within 21 Å, the anions apart, and each hydrogen on an anion near its face. That potential, with D3's dispersion, laid the sheet on the film and set the stack's height. Then r²SCAN+rVV10 relaxed its atoms for up to about eight steps at Γ, and r²SCAN at one other k-point lined up the sheet and the film's middle by the potentials at their atoms. The insulator's edges are medians over 6 cells of the glass alone, which PET-MAD quenched and r²SCAN relaxed. They are from PBE0 with 1/ε∞ of exact exchange, in one snapshot of PET-MAD's zero-point and 300 K vibrations. The sheet is cut from the 2H crystal, as r²SCAN+rVV10 relaxes that. Its edges are the free sheet's in HSE06, each moved as spin–orbit coupling moves r²SCAN's. The code is our DFT code, but for the crystal, the spin–orbit shifts and the glass's ε∞, which are VASP's.", "check_against_measurements": {"summary": "This method failed its check, against 20 barriers for holes by photoemission on MoS₂ and WS₂ of one or more layers. A change of insulator was 1.31 eV off (root mean square), where 0.5 was allowed and predicting no change gives 1.28. The values were 1.0 eV off, and the worst, one each of TiO₂ and ZnO, 2.5 eV. Three changes of channel on silica were 0.95 eV off, against 0.57. Six conduction edges by internal photoemission were from 0.4 eV too low to 1.4 eV too high. These figures are from before hydrogen was tethered to the anions in the melt. The channel's gap, which the barrier for electrons subtracts, is unchecked, as are the density, the permittivity and the bonds.", "properties": {}}, "caveats": ["The barriers rest on the dipoles of the film's faces, which the potential and the assumed amount of hydrogen set, and the standard errors leave that out. The potential feels no long-range field, and nothing keeps a film unpolarised. So a stack's barriers are for the film's middle, between faces whose own can differ by 2 eV. An insulator that is grown on a sheet may meet it quite differently, and its screening of the sheet's gap isn't included.", "A stack has a gap if r²SCAN gives it over 0.3 eV at its one k-point. The others are averaged in, and the mean is unsound if they are the majority.", "By our own rule, a cell is partly crystallised if its cations' strongest Bragg peak is over half a perfect crystal's. Glassy ones have 0.15 to 0.4 of it, and some lie between.", "The hybrid's gaps of these glasses can miss those of real films by about 2 eV either way. Silica's is 9.9 eV against a measured 8.9 (Afanas'ev and Stesmans, 2000).", "The quick quench leaves defects in some films, such as molecules of water, or silicon with under four anions."], "this_stack": {"electron_barrier_ev": 1.063, "hole_barrier_ev": 3.067, "r2scan_gap_at_one_k_point_ev": 1.977}, "mean_of_all_stacks": {"electron_barrier_ev": 1.504, "hole_barrier_ev": 2.623, "percent_with_a_gap": 100.0}, "partly_crystallised": false, "strongest_bragg_peak_of_the_cations": 0.219, "closest_pair_across_without_hydrogen": {"atoms": "Se–O", "angstrom": 2.74}, "hydrogens_on_no_anion": 0, "oxygens_with_two_or_more_hydrogens": 0, "quench_ps": 14.4, "structure_from_learned_potential": {"lattice_angstrom": [[11.46, 0.0, 0.0], [-5.73, 9.924, 0.0], [0.0, 0.0, 26.026]], "sites_fractional": [["Mo", 0.1521, 0.6642, 0.0648], ["Se", 0.8149, 0.3287, 0.0037], ["Se", 0.8179, 0.3307, 0.1292], ["Mo", 0.3181, 0.9971, 0.0652], ["Se", 0.9833, 0.6632, 0.0015], ["Se", 0.9842, 0.6644, 0.127], ["Mo", 0.1515, 0.1643, 0.0652], ["Se", 0.8172, 0.8307, 0.0015], ["Se", 0.8179, 0.8309, 0.129], ["Mo", 0.3184, 0.4972, 0.0652], ["Se", 0.9846, 0.1642, 0.0018], ["Se", 0.9852, 0.1643, 0.1291], ["Mo", 0.4862, 0.8306, 0.0645], ["Se", 0.1511, 0.4968, 0.0017], ["Se", 0.1521, 0.4989, 0.1288], ["Mo", 0.4843, 0.3304, 0.0656], ["Se", 0.1512, 0.9974, 0.0014], ["Se", 0.1512, 0.9969, 0.1287], ["Mo", 0.6512, 0.6637, 0.0653], ["Se", 0.3188, 0.331, 0.002], ["Se", 0.3175, 0.3307, 0.1289], ["Mo", 0.8184, 0.9977, 0.0655], ["Se", 0.4853, 0.6629, 0.0012], ["Se", 0.4845, 0.6643, 0.1286], ["Mo", 0.65, 0.1626, 0.0664], ["Se", 0.3186, 0.831, 0.0011], ["Se", 0.3197, 0.8303, 0.1276], ["Mo", 0.8155, 0.4963, 0.0653], ["Se", 0.4853, 0.164, 0.0021], ["Se", 0.4829, 0.1628, 0.1294], ["Mo", 0.984, 0.8315, 0.0649], ["Se", 0.6503, 0.4969, 0.0014], ["Se", 0.6505, 0.4973, 0.1292], ["Mo", 0.9847, 0.3305, 0.0658], ["Se", 0.6529, 0.9988, 0.0017], ["Se", 0.6507, 0.9957, 0.1292], ["O", 0.9273, 0.5007, 0.4874], ["Al", 0.3237, 0.8902, 0.7796], ["Al", 0.5139, 0.8123, 0.5168], ["Al", 0.2208, 0.4941, 0.5253], ["Al", 0.1667, 0.8783, 0.4099], ["O", 0.6126, 0.1702, 0.5063], ["O", 0.2837, 0.4281, 0.3966], ["Al", 0.2956, 0.4762, 0.3298], ["O", 0.0973, 0.3692, 0.6488], ["O", 0.352, 0.1797, 0.6735], ["Al", 0.5277, 0.581, 0.5051], ["Al", 0.0684, 0.6101, 0.7731], ["O", 0.6916, 0.4362, 0.5071], ["N", 0.0636, 0.5859, 0.7021], ["Al", 0.1805, 0.5215, 0.683], ["O", 0.3418, 0.907, 0.7089], ["O", 0.1833, 0.1062, 0.3538], ["Al", 0.6359, 0.6723, 0.3136], ["Al", 0.1706, 0.2962, 0.6087], ["O", 0.5908, 0.6789, 0.662], ["Al", 0.6675, 0.0873, 0.4578], ["O", 0.1054, 0.7194, 0.3063], ["Al", 0.7529, 0.2458, 0.7349], ["O", 0.6193, 0.4519, 0.8327], ["O", 0.8517, 0.6972, 0.458], ["N", 0.0139, 0.4696, 0.3835], ["Al", 0.9168, 0.2249, 0.5496], ["O", 0.3673, 0.673, 0.5416], ["Al", 0.3731, 0.4245, 0.7613], ["O", 0.1042, 0.1363, 0.6397], ["O", 0.4597, 0.595, 0.3117], ["Al", 0.5032, 0.0055, 0.674], ["Al", 0.8897, 0.0702, 0.4409], ["Al", 0.6805, 0.0032, 0.6088], ["O", 0.7568, 0.3381, 0.3185], ["Al", 0.9163, 0.3228, 0.8387], ["O", 0.0213, 0.207, 0.4063], ["Al", 0.0821, 0.178, 0.3462], ["O", 0.8921, 0.5241, 0.2418], ["O", 0.9085, 0.3594, 0.9012], ["O", 0.4349, 0.5502, 0.8107], ["Al", 0.4664, 0.0441, 0.5416], ["N", 0.6778, 0.5472, 0.2951], ["O", 0.7477, 0.9662, 0.7882], ["Al", 0.2555, 0.8513, 0.2678], ["O", 0.4792, 0.2614, 0.3409], ["Al", 0.3508, 0.6335, 0.7811], ["O", 0.6378, 0.834, 0.2952], ["N", 0.905, 0.2135, 0.7318], ["Al", 0.4739, 0.2916, 0.7186], ["O", 0.5886, 0.3416, 0.6063], ["N", 0.2482, 0.4751, 0.7413], ["N", 0.7199, 0.7665, 0.3736], ["Al", 0.1378, 0.631, 0.3522], ["Al", 0.7674, 0.9372, 0.3398], ["Al", 0.7006, 0.2701, 0.61], ["Al", 0.4452, 0.7533, 0.3132], ["Al", 0.1642, 0.1101, 0.6981], ["Al", 0.9768, 0.5792, 0.5489], ["N", 0.072, 0.9947, 0.5501], ["Al", 0.2763, 0.7158, 0.5838], ["O", 0.3528, 0.4677, 0.503], ["O", 0.5099, 0.461, 0.7169], ["N", 0.097, 0.7946, 0.6364], ["N", 0.2351, 0.1818, 0.8731], ["Al", 0.143, 0.8772, 0.5755], ["Al", 0.1998, 0.7594, 0.6775], ["N", 0.6356, 0.6131, 0.5588], ["O", 0.1254, 0.5727, 0.562], ["Al", 0.3388, 0.1063, 0.3438], ["O", 0.0994, 0.3188, 0.5507], ["Al", 0.3623, 0.3851, 0.4464], ["O", 0.9241, 0.9399, 0.4525], ["Al", 0.8948, 0.5234, 0.6661], ["O", 0.2377, 0.9811, 0.7962], ["O", 0.5728, 0.737, 0.4737], ["Al", 0.6064, 0.593, 0.8281], ["Al", 0.7742, 0.8345, 0.8111], ["N", 0.1894, 0.7307, 0.417], ["Al", 0.5914, 0.9435, 0.7699], ["O", 0.1398, 0.4735, 0.4668], ["Al", 0.9308, 0.0901, 0.7763], ["Al", 0.7615, 0.3318, 0.496], ["N", 0.4888, 0.9328, 0.4795], ["Al", 0.6302, 0.3183, 0.8115], ["O", 0.8217, 0.6269, 0.6881], ["Al", 0.6652, 0.6175, 0.7079], ["O", 0.2633, 0.6106, 0.3254], ["Al", 0.965, 0.0139, 0.602], ["O", 0.5437, 0.498, 0.4478], ["Al", 0.6884, 0.4954, 0.5698], ["O", 0.4668, 0.7977, 0.3825], ["O", 0.6884, 0.7398, 0.8633], ["Al", 0.954, 0.8003, 0.6651], ["O", 0.8282, 0.3148, 0.5579], ["O", 0.152, 0.327, 0.3135], ["Al", 0.6132, 0.8137, 0.4132], ["Al", 0.3217, 0.1493, 0.8245], ["O", 0.4859, 0.1711, 0.8379], ["Al", 0.8308, 0.3772, 0.3816], ["O", 0.6132, 0.0763, 0.7274], ["Al", 0.2246, 0.0958, 0.506], ["O", 0.2486, 0.7106, 0.7888], ["Al", 0.4806, 0.7387, 0.6778], ["O", 0.1574, 0.9418, 0.4688], ["O", 0.3617, 0.2642, 0.7715], ["O", 0.7638, 0.2825, 0.8068], ["Al", 0.11, 0.3848, 0.4083], ["O", 0.8517, 0.5351, 0.5974], ["O", 0.3068, 0.8802, 0.567], ["O", 0.0215, 0.8451, 0.3732], ["O", 0.9934, 0.2244, 0.8238], ["O", 0.0624, 0.9337, 0.713], ["O", 0.2393, 0.9876, 0.2926], ["O", 0.0265, 0.7459, 0.5334], ["O", 0.7659, 0.2623, 0.4329], ["Al", 0.6367, 0.3996, 0.3329], ["O", 0.4755, 0.951, 0.8113], ["N", 0.8104, 0.3323, 0.6676], ["Al", 0.0691, 0.9491, 0.3164], ["O", 0.4027, 0.8569, 0.2804], ["Al", 0.0658, 0.5683, 0.446], ["O", 0.0344, 0.4552, 0.799], ["O", 0.4867, 0.7674, 0.7464], ["O", 0.3616, 0.1262, 0.5524], ["O", 0.1092, 0.1798, 0.7471], ["O", 0.7344, 0.4608, 0.3939], ["O", 0.2829, 0.2197, 0.4614], ["O", 0.6178, 0.3006, 0.7421], ["O", 0.8367, 0.1242, 0.4951], ["O", 0.5811, 0.9059, 0.6617], ["Al", 0.7119, 0.5308, 0.4502], ["Al", 0.0752, 0.3306, 0.7648], ["Al", 0.9212, 0.2488, 0.6633], ["Al", 0.8706, 0.8038, 0.4065], ["Al", 0.0586, 0.8884, 0.7794], ["N", 0.8675, 0.1185, 0.6078], ["Al", 0.4051, 0.2456, 0.605], ["Al", 0.6878, 0.7508, 0.6021], ["N", 0.5702, 0.0861, 0.6083], ["O", 0.633, 0.8621, 0.5686], ["O", 0.9444, 0.0203, 0.3223], ["O", 0.6988, 0.691, 0.7688], ["Al", 0.009, 0.6936, 0.2498], ["O", 0.1529, 0.7884, 0.2136], ["N", 0.3084, 0.6831, 0.6515], ["O", 0.949, 0.9441, 0.802], ["O", 0.9595, 0.8209, 0.2677], ["Al", 0.3793, 0.8609, 0.4198], ["O", 0.336, 0.3475, 0.6008], ["O", 0.0168, 0.7241, 0.787], ["O", 0.3385, 0.9843, 0.3891], ["Al", 0.986, 0.8562, 0.4975], ["N", 0.855, 0.8515, 0.6281], ["N", 0.7295, 0.0008, 0.4044], ["H", 0.7018, 0.5382, 0.2584], ["H", 0.886, 0.4821, 0.2091], ["H", 0.8152, 0.392, 0.2898], ["H", 0.9206, 0.8504, 0.2414], ["H", 0.9808, 0.3754, 0.924], ["H", 0.15, 0.1858, 0.8673], ["H", 0.4924, 0.0865, 0.8326], ["H", 0.258, 0.1919, 0.9109]]}, "structure_after_r2scan": {"lattice_angstrom": [[11.46, 0.0, 0.0], [-5.73, 9.924, 0.0], [0.0, 0.0, 26.026]], "sites_fractional": [["Mo", 0.1296, 0.6458, 0.0651], ["Se", 0.7918, 0.3086, 0.0031], ["Se", 0.7946, 0.311, 0.1299], ["Mo", 0.2949, 0.9773, 0.0654], ["Se", 0.9611, 0.6441, 0.0012], ["Se", 0.9618, 0.6455, 0.1276], ["Mo", 0.1283, 0.1444, 0.0656], ["Se", 0.7949, 0.8116, 0.0014], ["Se", 0.7958, 0.8116, 0.1293], ["Mo", 0.2958, 0.4785, 0.0658], ["Se", 0.962, 0.1454, 0.0016], ["Se", 0.9618, 0.1444, 0.1296], ["Mo", 0.4634, 0.8111, 0.0643], ["Se", 0.1288, 0.4776, 0.0022], ["Se", 0.1289, 0.4795, 0.1295], ["Mo", 0.4622, 0.3112, 0.0661], ["Se", 0.1288, 0.9785, 0.0013], ["Se", 0.1286, 0.9776, 0.1294], ["Mo", 0.6288, 0.6442, 0.0654], ["Se", 0.296, 0.3118, 0.0026], ["Se", 0.2949, 0.3113, 0.1297], ["Mo", 0.7954, 0.9784, 0.0655], ["Se", 0.4624, 0.6432, 0.0011], ["Se", 0.4627, 0.6455, 0.1293], ["Mo", 0.6271, 0.143, 0.0665], ["Se", 0.2959, 0.8119, 0.0009], ["Se", 0.2984, 0.8111, 0.1281], ["Mo", 0.7939, 0.4773, 0.0655], ["Se", 0.4622, 0.1448, 0.0021], ["Se", 0.4601, 0.1431, 0.1301], ["Mo", 0.9622, 0.8123, 0.065], ["Se", 0.6279, 0.4771, 0.0015], ["Se", 0.6289, 0.4784, 0.1298], ["Mo", 0.9613, 0.3111, 0.066], ["Se", 0.6299, 0.9795, 0.0013], ["Se", 0.6277, 0.9758, 0.1296], ["O", 0.9332, 0.5026, 0.4875], ["Al", 0.3284, 0.8939, 0.7805], ["Al", 0.5192, 0.8176, 0.5162], ["Al", 0.225, 0.4961, 0.5234], ["Al", 0.1703, 0.8814, 0.4097], ["O", 0.6172, 0.1741, 0.5065], ["O", 0.2994, 0.4385, 0.3972], ["Al", 0.3043, 0.4858, 0.3313], ["O", 0.1036, 0.3743, 0.6488], ["O", 0.358, 0.1851, 0.6734], ["Al", 0.5335, 0.5861, 0.5052], ["Al", 0.0743, 0.6143, 0.7734], ["O", 0.6986, 0.4408, 0.5071], ["N", 0.0693, 0.5895, 0.7021], ["Al", 0.1864, 0.5258, 0.6834], ["O", 0.347, 0.9108, 0.7094], ["O", 0.1896, 0.1148, 0.3501], ["Al", 0.6402, 0.6776, 0.3129], ["Al", 0.1765, 0.3011, 0.6085], ["O", 0.5963, 0.6827, 0.6619], ["Al", 0.6707, 0.0914, 0.457], ["O", 0.1067, 0.7234, 0.3065], ["Al", 0.7589, 0.2487, 0.7353], ["O", 0.6269, 0.4566, 0.8313], ["O", 0.8596, 0.7013, 0.457], ["N", 0.0172, 0.4743, 0.3827], ["Al", 0.9216, 0.2289, 0.5496], ["O", 0.3735, 0.6768, 0.5409], ["Al", 0.3785, 0.4275, 0.762], ["O", 0.1098, 0.1418, 0.64], ["O", 0.4637, 0.6002, 0.3084], ["Al", 0.509, 0.0085, 0.6743], ["Al", 0.8934, 0.0742, 0.4418], ["Al", 0.6859, 0.0071, 0.6087], ["O", 0.7599, 0.341, 0.3181], ["Al", 0.9225, 0.3288, 0.8397], ["O", 0.0275, 0.2098, 0.4085], ["Al", 0.0824, 0.1794, 0.348], ["O", 0.8978, 0.5189, 0.2437], ["O", 0.9142, 0.3761, 0.9006], ["O", 0.4414, 0.5547, 0.811], ["Al", 0.4718, 0.0487, 0.5418], ["N", 0.6853, 0.554, 0.2942], ["O", 0.7532, 0.9707, 0.789], ["Al", 0.2544, 0.8516, 0.2656], ["O", 0.4843, 0.2646, 0.3391], ["Al", 0.3571, 0.6379, 0.7817], ["O", 0.6419, 0.8404, 0.2951], ["N", 0.9109, 0.2168, 0.7318], ["Al", 0.4808, 0.2962, 0.7187], ["O", 0.594, 0.3461, 0.6062], ["N", 0.2544, 0.4793, 0.7417], ["N", 0.7243, 0.7717, 0.3731], ["Al", 0.1406, 0.6357, 0.3519], ["Al", 0.7706, 0.9426, 0.3397], ["Al", 0.706, 0.2744, 0.6102], ["Al", 0.4499, 0.7598, 0.3116], ["Al", 0.1701, 0.1158, 0.6985], ["Al", 0.9824, 0.5829, 0.5487], ["N", 0.0773, 0.9984, 0.5504], ["Al", 0.282, 0.7186, 0.5834], ["O", 0.3591, 0.4705, 0.5035], ["O", 0.5159, 0.4653, 0.7172], ["N", 0.1013, 0.7975, 0.6366], ["N", 0.241, 0.1899, 0.8725], ["Al", 0.1478, 0.8805, 0.5756], ["Al", 0.2049, 0.7636, 0.6777], ["N", 0.6444, 0.6196, 0.5582], ["O", 0.1314, 0.5761, 0.5608], ["Al", 0.3434, 0.1096, 0.3416], ["O", 0.1041, 0.3221, 0.5504], ["Al", 0.3707, 0.3893, 0.4469], ["O", 0.9255, 0.9421, 0.4532], ["Al", 0.9006, 0.5267, 0.6663], ["O", 0.2435, 0.9858, 0.7966], ["O", 0.5773, 0.7412, 0.4733], ["Al", 0.6133, 0.5973, 0.8282], ["Al", 0.7806, 0.8394, 0.8116], ["N", 0.1935, 0.7341, 0.4171], ["Al", 0.5968, 0.9476, 0.7709], ["O", 0.1467, 0.4745, 0.464], ["Al", 0.936, 0.0949, 0.7769], ["Al", 0.7668, 0.3349, 0.496], ["N", 0.4932, 0.9373, 0.4785], ["Al", 0.6368, 0.3213, 0.8118], ["O", 0.8269, 0.63, 0.6882], ["Al", 0.671, 0.622, 0.7079], ["O", 0.2691, 0.6174, 0.3268], ["Al", 0.971, 0.0185, 0.6022], ["O", 0.5512, 0.5029, 0.4485], ["Al", 0.6945, 0.4997, 0.5698], ["O", 0.4724, 0.8039, 0.3814], ["O", 0.6959, 0.7433, 0.8635], ["Al", 0.9597, 0.8048, 0.6657], ["O", 0.8325, 0.3177, 0.5581], ["O", 0.145, 0.34, 0.3238], ["Al", 0.6174, 0.8182, 0.413], ["Al", 0.3276, 0.1538, 0.8249], ["O", 0.4916, 0.1751, 0.8382], ["Al", 0.8342, 0.3812, 0.3811], ["O", 0.6196, 0.0786, 0.7274], ["Al", 0.229, 0.0989, 0.5059], ["O", 0.2543, 0.7142, 0.7893], ["Al", 0.486, 0.7419, 0.6781], ["O", 0.1608, 0.9454, 0.4685], ["O", 0.3689, 0.2679, 0.7716], ["O", 0.7693, 0.2846, 0.8069], ["Al", 0.118, 0.389, 0.4027], ["O", 0.8574, 0.5384, 0.5974], ["O", 0.3123, 0.8836, 0.5667], ["O", 0.0276, 0.8541, 0.3729], ["O", 0.9982, 0.2293, 0.8243], ["O", 0.0688, 0.9393, 0.713], ["O", 0.2426, 0.9901, 0.2911], ["O", 0.0312, 0.7495, 0.5335], ["O", 0.7685, 0.2663, 0.4325], ["Al", 0.642, 0.4047, 0.332], ["O", 0.4804, 0.9542, 0.812], ["N", 0.8161, 0.3358, 0.6678], ["Al", 0.0738, 0.9537, 0.3147], ["O", 0.4025, 0.8576, 0.2776], ["Al", 0.0709, 0.5688, 0.4455], ["O", 0.039, 0.4587, 0.7985], ["O", 0.4922, 0.7718, 0.7466], ["O", 0.3666, 0.1307, 0.5526], ["O", 0.1161, 0.1855, 0.7476], ["O", 0.739, 0.4662, 0.3931], ["O", 0.2915, 0.2233, 0.4614], ["O", 0.6234, 0.3026, 0.7421], ["O", 0.8392, 0.1276, 0.4956], ["O", 0.5857, 0.9085, 0.6611], ["Al", 0.7188, 0.5353, 0.4502], ["Al", 0.0807, 0.3345, 0.7653], ["Al", 0.9274, 0.2531, 0.6636], ["Al", 0.8755, 0.8089, 0.4061], ["Al", 0.065, 0.8943, 0.7795], ["N", 0.8731, 0.1228, 0.6082], ["Al", 0.4106, 0.2504, 0.6051], ["Al", 0.6935, 0.7556, 0.6021], ["N", 0.5752, 0.09, 0.6087], ["O", 0.6394, 0.8677, 0.5678], ["O", 0.947, 0.0255, 0.3225], ["O", 0.7048, 0.6967, 0.7686], ["Al", 0.0046, 0.6917, 0.2507], ["O", 0.1465, 0.7854, 0.2133], ["N", 0.3134, 0.687, 0.6515], ["O", 0.9552, 0.9491, 0.8022], ["O", 0.9606, 0.8245, 0.2677], ["Al", 0.3833, 0.8648, 0.4189], ["O", 0.3421, 0.3529, 0.6013], ["O", 0.0246, 0.7302, 0.786], ["O", 0.3409, 0.9872, 0.3877], ["Al", 0.99, 0.8595, 0.4978], ["N", 0.86, 0.857, 0.6292], ["N", 0.7341, 0.0056, 0.4046], ["H", 0.6722, 0.5296, 0.2561], ["H", 0.9085, 0.477, 0.2134], ["H", 0.8183, 0.3954, 0.2891], ["H", 0.9203, 0.852, 0.2413], ["H", 0.9913, 0.411, 0.9228], ["H", 0.1523, 0.1873, 0.8674], ["H", 0.4973, 0.0899, 0.8336], ["H", 0.2647, 0.2008, 0.9102]]}, "definitions": "The barrier for holes is the channel's valence edge less the insulator's, and that for electrons is the insulator's conduction edge less the channel's. By our own rule, the glass's valence edge passes over one filled level for every 20 anions, which in oxides usually puts it 0.2 to 0.7 eV under the highest, and with nitrogen can put it further. Its conduction edge passes over up to as many empty levels that are spread over fewer than ten atoms.", "run_times": ["r²SCAN and HSE06 on the channel in our DFT code, 2 runs (3 to 12 atoms): 10 to 58 s each on 16 vCPUs (AMD EPYC).", "melt, quench and vibrations of the glass with PET-MAD, 6 runs (130 atoms): 1,934 to 3,005 s each on 4 vCPUs (AMD EPYC).", "r²SCAN relaxation of the glass in our DFT code, 6 runs (130 atoms): 76 to 394 s each on 16 vCPUs (AMD EPYC, Intel Xeon).", "levels of the glass in our DFT code, once with HSE06 and twice with dielectric-dependent PBE0, 6 runs (130 atoms): 138 to 437 s each on 16 vCPUs (AMD EPYC, Intel Xeon).", "melt and quench of the film with PET-MAD, 16 runs (163 atoms): 1,079 to 4,240 s each on 4 vCPUs (AMD EPYC, Intel Xeon).", "relaxation of the sheet on the film with PET-MAD and D3, 16 runs (199 atoms): 405 to 854 s each on 4 vCPUs (AMD EPYC, Intel Xeon).", "r²SCAN+rVV10 relaxation of the stack in our DFT code, 16 runs (199 atoms): 70 to 123 s each on 16 vCPUs (AMD EPYC)."]}